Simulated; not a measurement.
{"formula": "Li3Tb2YSe6", "space_group": "C2/m", "property": "orbital make-up of the electronic states", "method": {"name": "r²SCAN, with Löwdin's projections of the states", "program": "our DFT code", "known_error": "In our tests on 61 crystals, our DFT code and VASP agreed within 0.05 eV on a centre and 1 point on a share nine times in ten, but another choice of orbitals often changes a share by 10 to 60% of itself, and typically moves a centre by 0.1 eV, or by 0.3 for an early metal's d and 0.7 for a metal's p."}, "notes": ["Our DFT code projects the states on free atoms' orbitals, made orthogonal by Löwdin's method, and our own script averages over energy, so counts and shares are approximate.", "A shell's centre is the mean energy of the middle 80% of its filled states, over all its element's atoms, and its marks are the means around their 10% and 90% points. Its count includes its share of the bonds, so a formally empty shell has one too.", "Energies are from the valence-band top, and states are counted down to −17 eV. A shell may have gaps between its marks, so its centre is a mean and needn't be a level. Weight in a distant band can pull a mark far out, and the centre too.", "The shares of the highest filled and the lowest empty state are means over any states that are degenerate with them. Those within 0.3 eV can differ, since a flatter band nearby can outweigh that state.", "The rest of the states lies in shells that aren't named, such as most elements' outer s, or in no orbital, as between the atoms. Most metals' empty p shells aren't projected on, so their neighbours' counts and shares take in part of that weight.", "The d shells of Tb and Y are wide enough to take in part of the neighbours' states, so their weight in the filled states can be too high.", "These states are calculated without spin–orbit coupling, which would split Se 4p.", "The remaining notes are on the crystal's structure and ground state.", "Tb is calculated as trivalent, with its 4f electrons held in the core, so their moment and levels are left out. Its PAW file is pslibrary's, regenerated with an added f projector that was set by agreement with VASP.", "The gap in r²SCAN is typically 20 to 30% too narrow, by our tests."], "values": {"filled_shells": {"Tb 5d": {"electrons_per_atom": 1.8, "centre_eV": null, "lower_mark_eV": null, "upper_mark_eV": -1.2}, "Y 4d": {"electrons_per_atom": 1.8, "centre_eV": null, "lower_mark_eV": null, "upper_mark_eV": -1.2}, "Se 4p": {"electrons_per_atom": 4.9, "centre_eV": -1.86, "lower_mark_eV": -3.2, "upper_mark_eV": -0.7}}, "shares_within_0.3_eV_of_the_valence_band_top_percent": {"Se 4p": 96, "Tb 5d": 1, "Y 4d": 1, "the rest": 2}, "shares_within_0.3_eV_of_the_conduction_band_bottom_percent": {"Tb 5d": 55, "Y 4d": 28, "Se 4p": 10, "the rest": 8}, "shares_of_the_highest_filled_state_percent": {"Se 4p": 97, "the rest": 3}, "shares_of_the_lowest_empty_state_percent": {"Tb 5d": 56, "Y 4d": 28, "Se 4p": 8, "the rest": 8}}, "structure": {"cell": {"a": 7.051, "b": 12.211, "c": 6.906, "beta": 109.9}, "sites": [["Li", "2a", 0, 0, 0], ["Li", "4g", 0, 0.3337, 0], ["Tb", "4h", 0, 0.1667, 0.5], ["Y", "2d", 0, 0.5, 0.5], ["Se", "4i", 0.2513, 0, 0.7519], ["Se", "8j", 0.2496, 0.1663, 0.2479]], "relaxed_in": "r²SCAN", "starting_structure": "a calculated one from the Alexandria database"}, "ground_state": {"method": "r²SCAN", "program": "our DFT code", "energy_above_hull_meV_per_atom": 0, "magnetic_order_without_4f_moments": "none"}, "notes_on_the_results": {"notes": ["Part of Tb 5d lies far down, among the s bands, which pull its lower mark down to −10.8 eV, and can pull its centre too, which comes out at −2.96 eV, so neither is given as a value.", "Part of Y 4d lies far down, among the s bands, which pull its lower mark down to −10.7 eV, and can pull its centre too, which comes out at −2.89 eV, so neither is given as a value."]}, "run_times": {"this_property": ["Our DFT code, r²SCAN single point with density of states (12 atoms, 100 k-points, 900-point k-mesh for the density of states): 21 s on 16 vCPUs (AMD EPYC)."]}}